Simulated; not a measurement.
{"formula": "Ag3CrF8", "space_group": "C222", "property": "magnetic moments under pressure", "method": {"name": "r²SCAN+U (U = 1 eV on Cr), from cells of slightly less and more volume with the shape and atoms relaxed, at 0 K", "program": "dft", "known_error": "In our tests of r²SCAN on three strongly magnetic metals, the net moment's fall with pressure was within 12% of the measured one in two of them, but three times too small in YFe₂, and in 29 crystals whose d ln m/d ln V was 1 or more, another meta-GGA found no magnetic order in half, and typically differed by a factor of two in the rest."}, "notes": ["The remaining notes are on the crystal's structure and ground state.", "r²SCAN+U can choose the wrong magnetic order, or give one to a crystal that really has none."], "caution": "Some of these results are doubtful; see the notes after them.", "values": {"log_moment_slope_with_log_volume": 0.38, "hydrostatic_bulk_modulus_GPa": 28.4}, "structure": {"cell": {"a": 5.58, "b": 10.526, "c": 6.645}, "sites": [["Ag", "2a", 0, 0, 0], ["Ag", "4k", 0.25, 0.25, 0.7492], ["Cr", "2d", 0, 0, 0.5], ["F", "4g", 0, 0.1993, 0], ["F", "4h", 0, 0.1822, 0.5], ["F", "8l", 0.229, 0.0086, 0.7058]], "relaxed_in": "r²SCAN+U (U = 1 eV on Cr)", "starting_structure": "a calculated one from the Alexandria database"}, "ground_state": {"method": "r²SCAN+U", "program": "dft", "energy_above_hull_meV_per_atom": 52, "magnetic_order": "antiferromagnetic"}, "notes_on_the_results": {"notes": ["With 2% less and more volume (steps of 0.02 in ln V), and the shape and atoms relaxed, in the same magnetic order, the pressure changes by +0.61 and −0.52 GPa, which is a bulk modulus of 28.4 GPa. Each 1% of volume changes a by 0.85%, b by 0.15% and c by 0.00%.", "The integral of the spin density's size, which is 0.37 μB per atom, changes by −0.82% when squeezed and by +0.69% when stretched, so d ln m/d ln V is 0.38.", "Its elastic constants didn't settle whether the structure is mechanically stable, and these results are for it with its symmetry kept.", "The remaining notes are on the crystal's structure and ground state.", "In its magnetic order, a distortion strains the crystal by up to 1.2% and shifts atoms by up to 0.09 Å, which is averaged out in the structure that is given.", "The crystal comes out as a metal with its U, which suits insulators: a U favours moments, and an order of charges or orbitals that would open a gap can be missed."]}, "run_times": {"this_property": ["r²SCAN+U relaxation in a fixed cell, 9 runs (24 atoms, 252 k-points, spin-polarised): from 2.5 min (2 steps) to 8.1 min (5 steps) on 16 vCPUs (AMD EPYC), summing to 42 min."]}}